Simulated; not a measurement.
{"formula": "SbSI", "space_group": "Pnma", "property": "spin–orbit splittings at the band edges", "method": {"name": "r²SCAN with spin–orbit coupling", "program": "dft", "known_error": "In our tests on 11 semiconductors with no atom heavier than tellurium, r²SCAN's split-off energies were typically 5% under the measured ones (in Carrier and Wei, arXiv:cond-mat/0403409), while its gaps are usually too narrow, and its spin splittings have had only one test against measurement (Sakano et al., arXiv:1205.3005)."}, "notes": ["The bands, and so the gap, were made self-consistent with spin–orbit coupling, with no atom moved.", "The crystal has an inversion, which with time reversal keeps every level twofold, so no band's spins are split.", "Coordinates of k are in the reciprocal axes of the conventional cell.", "The remaining notes are on the crystal's structure and ground state.", "The gap in r²SCAN+rVV10 is typically 20 to 30% too narrow, by our tests.", "With spin–orbit coupling a gap in r²SCAN+rVV10 is usually too narrow, so it needn't be nearer the real one than the gap without."], "values": {"r²SCAN_gap_without_the_coupling_eV": 1.7, "r²SCAN_gap_with_the_coupling_eV": 1.48, "valence_top_at": "near k = (0, 0.14, 0.19)", "conduction_bottom_at": "Γ", "valence_spin_splitting_meV": 0, "valence_spin_splitting_coefficient_α_eV_Å": 0, "conduction_spin_splitting_meV": 0, "conduction_spin_splitting_coefficient_α_eV_Å": 0}, "measured": ["Measured: band gap 1.89 eV (paraelectric orthorhombic Pnma, single crystal, 300 K, optical absorption spectroscopy).", "Measured: optical gap 1.95 eV (paraelectric, 300 K, optical absorption edge)."], "structure": {"cell": {"a": 10.133, "b": 4.073, "c": 9.502}, "sites": [["Sb", "4c", 0.1377, 0.25, 0.0814], ["S", "4c", 0.0247, 0.25, 0.8486], ["I", "4c", 0.1668, 0.25, 0.4488]], "relaxed_in": "r²SCAN+rVV10", "starting_structure": "a calculated one from the Materials Project"}, "ground_state": {"method": "r²SCAN+rVV10", "program": "dft", "energy_above_hull_meV_per_atom": 37, "magnetic_order": "none"}, "notes_on_the_results": {"notes": ["Without the coupling, neither edge is a threefold level that lies clear of the other bands, so no split-off energy is given.", "The remaining notes are on the crystal's structure and ground state.", "The crystal lies 37 meV per atom above another structure of this formula, a measured one (COD 1537520) in space group Pnma too, whose strongest bonds, judged by their lengths, form chains."]}, "run_times": {"this_property": ["r²SCAN single point, 2 runs (12 atoms): 8 s (24 k-points) and 14 s (108 k-points) on 4 vCPUs (AMD EPYC).", "r²SCAN single point with band energies (12 atoms, 24 k-points, bands at 64 k-points): 12 s on 16 vCPUs (AMD EPYC).", "r²SCAN single point with band energies, 3 runs (12 atoms, 24 k-points): from 12 s (bands at 10 k-points) to 18 s (bands at 30 k-points) on 4 vCPUs (AMD EPYC), summing to 46 s.", "r²SCAN+SOC single point with band energies (12 atoms, 24 k-points, with a search for the band edges over many further k-points): 15 s on 16 vCPUs (AMD EPYC).", "Together these used 12 vCPU-minutes."]}}